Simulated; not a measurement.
{"formula": "SrV4O10", "space_group": "P-1", "property": "electronic permittivity and Born charges", "method": {"name": "HSE06 perturbation theory, with the ions held, on the structure from r²SCAN+U (U = 1 eV on V), in its magnetic order", "program": "dft", "known_error": "In our tests of HSE06 on 15 magnetic insulators, beside four in which it gave no value or didn't finish, the electronic permittivity was typically 6% from the measured one, and no crystal's mean error was much over 10%, except in two compounds of Eu, whose values were 20 and 51% too high."}, "notes": ["The indices and the reflectance, at normal incidence, hold well below the gap and above the vibrations, and the polarisability is by Clausius and Mossotti's relation. A single permittivity is a mean over directions, and the single index and the reflectance follow from the mean electronic permittivity. The principal indices are listed lowest first, and the birefringence is their spread.", "Tensors have x along a and y in the plane of a and b, and a Born tensor is that of the atom at its site's listed position, with a row for each direction of the field. An element's sites are numbered in the structure's order.", "The structure's stability wasn't tested in HSE06.", "The remaining notes are on the crystal's structure and ground state.", "r²SCAN+U can choose the wrong magnetic order, or give one to a crystal that really has none.", "A U can give moments to a compound with one d electron that really has none, as it does the metal SrVO₃, and VO₂, whose ions really pair."], "caution": "Some of these results are doubtful; see the notes after them.", "structure": {"cell": {"a": 6.156, "b": 7.34, "c": 8.948, "alpha": 89.87, "beta": 87.73, "gamma": 72.61}, "sites": [["Sr", "2i", 0.1813, 0.2065, 0.0157], ["V", "2i", 0.1188, 0.9655, 0.661], ["V", "2i", 0.1334, 0.471, 0.6604], ["V", "2i", 0.4579, 0.3808, 0.3394], ["V", "2i", 0.4737, 0.8871, 0.336], ["O", "2i", 0.0751, 0.4939, 0.8424], ["O", "2i", 0.0836, 0.9643, 0.8448], ["O", "2i", 0.1563, 0.9655, 0.397], ["O", "2i", 0.1743, 0.4531, 0.4094], ["O", "2i", 0.198, 0.1935, 0.646], ["O", "2i", 0.2044, 0.7052, 0.6292], ["O", "2i", 0.4344, 0.3631, 0.1625], ["O", "2i", 0.4506, 0.9186, 0.1544], ["O", "2i", 0.4697, 0.8777, 0.6019], ["O", "2i", 0.4703, 0.3875, 0.6326]], "relaxed_in": "r²SCAN+U (U = 1 eV on V)", "starting_structure": "a calculated one from the Materials Project"}, "values": {"electronic_permittivity": 4.49, "refractive_index": 2.12, "principal_refractive_indices": [1.911, 2.148, 2.281], "birefringence": 0.37, "reflectance_below_the_gap": 0.129, "electronic_polarisability_Å3_per_formula_unit": 24.7, "electronic_permittivity_tensor": [[5.14, -0.18, -0.05], [-0.18, 4.67, 0.02], [-0.05, 0.02, 3.65]], "born_charges_e": [{"site": "Sr", "mean": 2.84, "tensor": [[2.24, 0.02, -0.08], [0.04, 2.5, 0.08], [-0.03, 0.14, 3.78]]}, {"site": "V1", "mean": 4.98, "tensor": [[5.11, 0.2, 0.85], [-0.01, 5.9, -0.05], [0.37, 0.02, 3.93]]}, {"site": "V2", "mean": 4.4, "tensor": [[4.3, 0.25, -0.78], [0.47, 5.04, 0.12], [-0.36, 0.08, 3.86]]}, {"site": "V3", "mean": 4.6, "tensor": [[5.28, 0.04, -0.31], [-0.27, 5.44, 0.34], [-0.53, 0.12, 3.08]]}, {"site": "V4", "mean": 4.16, "tensor": [[4.44, 0.04, -0.05], [0.2, 4.41, -0.27], [0.21, -0.19, 3.64]]}, {"site": "O1", "mean": -1.85, "tensor": [[-0.99, 0.13, 0.36], [0.09, -1.47, 0.02], [0.38, -0.05, -3.1]]}, {"site": "O2", "mean": -1.73, "tensor": [[-0.97, -0.29, 0.04], [-0.25, -1.04, -0.11], [0.25, -0.15, -3.19]]}, {"site": "O3", "mean": -2.04, "tensor": [[-3.72, 0.92, -0.74], [0.96, -0.97, 0.35], [-0.45, 0.15, -1.43]]}, {"site": "O4", "mean": -2.16, "tensor": [[-3.68, 0.88, 0.95], [1.0, -1.2, -0.49], [0.45, -0.15, -1.62]]}, {"site": "O5", "mean": -2.58, "tensor": [[-2.93, -1.16, -0.04], [-0.87, -4.1, 0.03], [-0.16, -0.02, -0.72]]}, {"site": "O6", "mean": -2.54, "tensor": [[-2.24, -0.02, 0.04], [-0.34, -4.72, -0.07], [0.1, -0.04, -0.66]]}, {"site": "O7", "mean": -1.27, "tensor": [[-0.78, -0.11, -0.35], [-0.14, -0.72, -0.35], [-0.53, -0.25, -2.32]]}, {"site": "O8", "mean": -1.76, "tensor": [[-1.17, 0.17, 0.13], [0.2, -1.12, 0.31], [-0.03, 0.35, -2.99]]}, {"site": "O9", "mean": -2.46, "tensor": [[-2.14, -0.1, -0.1], [-0.26, -3.93, 0.23], [0.07, -0.06, -1.31]]}, {"site": "O10", "mean": -2.58, "tensor": [[-2.76, -0.96, 0.08], [-0.82, -4.02, -0.14], [0.24, 0.05, -0.96]]}]}, "ground_state": {"method": "r²SCAN+U", "program": "dft", "energy_above_hull_meV_per_atom": 0, "magnetic_order": "ferromagnetic", "kind_of_order_is_decided_in_this_method": false}, "notes_on_the_results": {"notes": ["Where the gap without exact exchange is narrow or closed, as it is here, HSE06's electronic permittivity can be far off.", "The remaining notes are on the crystal's structure and ground state.", "The magnetic order is undecided, since the lowest states are too close to rank with confidence."]}, "run_times": {"this_property": ["HSE06 single point (30 atoms, 24 k-points, spin-polarised): 9.2 min on 16 vCPUs (AMD EPYC).", "HSE06 DFPT permittivity and Born charges with their ground state (30 atoms, 24 k-points, spin-polarised): 51 min on 32 vCPUs (AMD EPYC).", "Together these used 30 vCPU-hours."]}}